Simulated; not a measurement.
{"formula": "FePtSe4", "space_group": "C2/m", "property": "magnetic ground state among collinear orders", "method": {"name": "r²SCAN+rVV10", "program": "dft", "known_error": "On metals of V to Ni other than oxides and halides in our tests, it told rightly whether a magnet has a net moment or is an antiferromagnet in 82 of 96, made strong magnets' net moments 14% too large on average, and gave moments to 13 of 22 that have no magnetic order. Its competing phases and elements may have used any of our builds. Put on one zero, their energies agreed within 0.13 meV per atom in nine of ten, but about one magnetic run in fifty ended in another state."}, "notes": ["The moments are spins alone, and a site's is that within a sphere whose radius is about 0.4 of its atom's shortest bond.", "A label such as Se1 counts that element's sites, in the structure's order.", "The values with spin–orbit coupling rest on a further run, with no atom moved and the spins started along c. All the others leave it out.", "Plain r²SCAN's moments in the antiferromagnetic metals that we tested were about right where the measured ones are large, but 1 to 2 μB too high where those are about 2 μB or less. Plain r²SCAN also gives moments, small or large, to many metals that have no magnetic order.", "Without a U, r²SCAN+rVV10 can turn an insulating sulfide or selenide with moments into a metal, as r²SCAN did GaV₄S₈ in our tests, though most such metals had no gap in HSE06 either."], "caution": "Some of these results are doubtful; see the notes after them.", "structure": {"cell": {"a": 12.33, "b": 3.633, "c": 6.314, "beta": 121.08}, "sites": [["Fe", "2a", 0, 0, 0], ["Pt", "2d", 0, 0.5, 0.5], ["Se", "4i", 0.1242, 0, 0.7999], ["Se", "4i", 0.3779, 0, 0.7188]], "relaxed_in": "r²SCAN+rVV10", "starting_structure": "a calculated one from the Alexandria database"}, "values": {"magnetic_order": "antiferromagnetic", "kind_of_order_is_decided_in_this_method": true, "net_moment_μB_per_formula_unit": 0.0, "site_moments_μB": {"Fe": [2.12, -2.12], "Se1": [0.03, -0.03]}, "with_spin_orbit": {"sizes_of_spin_moments_μB": {"Fe": 2.11}}, "without_it_on_the_same_k_points": {"sizes_of_spin_moments_μB": {"Fe": 2.12}}, "list_of_orders": [{"order": "the ground state's order (spins opposed in all of the Fe–Fe pairs at 3.61 Å, 2/3 at 6.34 Å and half at 6.37 Å)", "energy_meV_per_magnetic_atom": -6.5}, {"order": "parallel spins", "energy_meV_per_magnetic_atom": 0}, {"order": "spins opposed in none of the Fe–Fe pairs at 3.61 Å, 2/3 at 6.34 Å and all at 6.37 Å", "energy_meV_per_magnetic_atom": 0.2}, {"order": "spins opposed in half of the Fe–Fe pairs at 3.61 Å, 1/3 at 6.34 Å and 3/4 at 6.37 Å", "energy_meV_per_magnetic_atom": 10.5}]}, "ground_state": {"method": "r²SCAN+rVV10", "program": "dft", "energy_above_hull_meV_per_atom": 68}, "notes_on_the_results": {"notes": ["By their coarse meshes of k-points, the list's energies can be several meV off.", "Spins are opposed in all of the Fe–Fe pairs at 3.63 Å. The spins form alternating (1 1 −1) layers, 3.1 Å apart.", "This is the lowest state found from 13 collinear starts. The list's distances and energies, per Fe, are from rougher runs with fewer k-points, on the structure relaxed from parallel spins. With the two compared states relaxed and with the full k-points, this state lies 18.6 meV per Fe below parallel spins. The list leaves out further states, from +13.2 up.", "This order ends lower than in the list, after a relaxation that strains the crystal by up to 1.6%."]}}